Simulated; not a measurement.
{"formula": "PbSe2", "space_group": "C2/m", "property": "surface energy and band edges", "of": {"face": "(1 1 1)", "termination": "Se, with Se at 0.11 Å and Pb at 0.30 Å beneath it as cut"}, "method": {"name": "r²SCAN+rVV10 on a slab, with HSE06 for the band edges that are marked so", "program": "dft", "known_error": "In our tests on ten faces, ionisation energies were on average 0.4 eV off in HSE06 and 0.8 in r²SCAN, and up to 1.1 and 1.7 too low (MgO), and seven faces' affinities 0.3 and 0.4 eV off on average, and up to 0.9 and 1.2; the surface energy is untested."}, "notes": ["The cut breaks 7.6 Pb–Se (2.99 to 3.11 Å) bonds per nm², for the two new faces together.", "The slab is bare and stoichiometric. A learned potential (PET-OMat) chose its cut and starting positions, from which r²SCAN+rVV10 relaxed it, with its middle held. A reconstruction may have been missed.", "The remaining notes are on the crystal's structure and ground state.", "With spin–orbit coupling a gap in r²SCAN+rVV10 is usually too narrow, so it needn't be nearer the real one than the gap without."], "caution": "Some of these results are doubtful; see the notes after them.", "values": {"surface_energy_J_per_m2": null, "ionisation_energy_eV": 4.94, "electron_affinity_eV": 4.3, "ionisation_energy_hse06_eV": 5.15, "electron_affinity_hse06_eV": 4.11, "gap_at_face_eV": 0.64, "tensile_surface_stress_averaged_over_directions_N_per_m": -0.1, "outer_atoms_move_out_from_slab_middle_A": {"Se": -0.05}}, "structure": {"cell": {"a": 10.171, "b": 4.447, "c": 8.493, "beta": 110.53}, "sites": [["Pb", "4i", 0.2, 0, 0.2301], ["Se", "4i", 0.1231, 0, 0.5349], ["Se", "4i", 0.4898, 0, 0.1355]], "relaxed_in": "r²SCAN+rVV10", "starting_structure": "a calculated one from the Alexandria database", "slab": {"atoms": 42, "thickness_A": 23.8, "surface_cell": {"a": 5.55, "b": 9.59, "gamma": 95.7}}}, "ground_state": {"method": "r²SCAN+rVV10", "program": "dft", "energy_above_hull_meV_per_atom": 98, "magnetic_order": "none"}, "notes_on_the_results": {"notes": ["Relaxed in a learned potential, the crystal would itself distort in this face's cell. That may have lowered the surface energy by up to 0.04 J/m², so it isn't given as a value. The slab's free planes may have distorted too, so its other values are less sure.", "The values leave out spin–orbit coupling, which takes the crystal's gap from 0.64 to 0.52 eV, and can move both band edges.", "The remaining notes are on the crystal's structure and ground state.", "Another structure of this formula, one from the Materials Project in space group I4/mcm, lies 68 meV per atom below the crystal.", "Spin–orbit coupling narrows the gap in r²SCAN+rVV10 little, if at all. In our tests on such compounds of Pb, Bi or Po, that gap was typically 20 to 30% narrower than HSE06's, which may itself be too wide."]}, "run_times": {"this_property": ["The learned potential PET-OMat, first guess at the structure, which DFT may not use (6 atoms): 7 s on 4 vCPUs (Intel Xeon).", "The learned potential PET-OMat, screening and relaxations of candidate slabs, 4 runs (at most 128 atoms): from 51 s (1 face) to 5.8 min (15 faces) on 16 vCPUs (AMD EPYC), summing to 9.2 min.", "r²SCAN+rVV10 relaxation in a fixed cell, 8 runs (cell with vacuum): from 19 s (24 atoms, 15 k-points, 5 steps) to 1.9 min (36 atoms, 35 k-points, 9 steps) on 16 vCPUs (AMD EPYC), summing to 6.8 min.", "r²SCAN+rVV10 single point, 11 runs: from 7 s (12 atoms, 108 k-points) to 68 s (36 atoms, 70 k-points, cell with vacuum) on 16 vCPUs, summing to 5.0 min.", "r²SCAN+rVV10 single point, 3 runs: from 21 s (6 atoms, 180 k-points) to 37 s (24 atoms, 8 k-points, cell with vacuum) on 4 vCPUs (Intel Xeon), summing to 80 s.", "r²SCAN+rVV10 single point with band energies, 2 runs (cell with vacuum): 37 s (36 atoms, 21 k-points, bands at 21 k-points) and 57 s (42 atoms, 18 k-points, bands at 22 k-points) on 16 vCPUs (AMD EPYC).", "r²SCAN+rVV10 single point with band energies, 2 runs (6 atoms, bands at 1 k-point): 11 s (100 k-points) and 12 s (98 k-points) on 4 vCPUs (Intel Xeon).", "HSE06 single point with band energies (6 atoms, 100 k-points, bands at 6 k-points): 15 s on 16 vCPUs (AMD EPYC).", "HSE06 single point, 3 runs (cell with vacuum): from 60 s (30 atoms, 6 k-points) to 2.1 min (24 atoms, 12 k-points) on 16 vCPUs (AMD EPYC), summing to 4.1 min.", "Together these used 7.3 vCPU-hours.", "These runs were for 4 cuts of its faces together."]}}